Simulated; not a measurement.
{"formula": "Mg4PtSn", "space_group": "C2/c", "property": "relaxed structure and formation energy", "method": {"name": "r²SCAN", "program": "dft", "known_error": "On alloys and other crystals with few anions or none in our tests, it missed measured formation enthalpies by 0.05 eV per atom and volumes by 1.5% on average. Its competing phases and elements may have used any of our builds. Put on one zero, their energies agreed within 0.13 meV per atom in nine of ten, but about one magnetic run in fifty ended in another state."}, "notes": ["A learned potential took the relaxation's first steps, and DFT finished it. No distortion of lower symmetry was looked for, except any that an order of spins or orbitals brings, so the crystal may be unstable against one.", "The values with spin–orbit coupling rest on a further run, with no atom moved. All the others leave it out.", "The hull is built from a list of measured and predicted phases of these elements, in the same method. Most of those were relaxed by a learned potential and then loosely by DFT, which in a few left the potential's cell as it was.", "In our tests the cohesive energies of 22 transition metals missed by 0.4 eV per atom on average, and a compound carries its elements' errors in proportion.", "The states at the Fermi level are averaged over about 0.1 eV.", "A label such as Mg1 counts that element's sites, in the structure's order.", "The formation energy is relative to hcp Mg, fcc Pt and grey Sn.", "Our list of phases has no other structure of this formula, so none was compared.", "r²SCAN puts grey tin, the reference for Sn, about 0.1 eV per atom too far below white tin, the metal (against the real difference in Mehl et al., arXiv:2010.07168). So a metal's formation energy can be about 0.1 eV too high for each Sn atom, as our fit to measured intermetallics also finds, with a wide scatter. That changes its energy above the hull only where elemental Sn is a competing phase."], "structure": {"cell": {"a": 7.958, "b": 12.558, "c": 5.534, "beta": 108.27}, "sites": [["Mg", "8f", 0.1082, 0.1693, 0.0473], ["Mg", "8f", 0.2149, 0.4273, 0.3682], ["Pt", "4e", 0, 0.0031, 0.25], ["Sn", "4e", 0, 0.6316, 0.25]], "relaxed_in": "r²SCAN", "before_relaxation": {"source": "a calculated one from the Alexandria database", "space_group": "C2/c", "cell": {"a": 7.974, "b": 12.626, "c": 5.558, "beta": 108.14}, "sites": [["Mg", "8f", 0.1079, 0.1711, 0.0497], ["Mg", "8f", 0.2154, 0.4234, 0.3681], ["Pt", "4e", 0, 0.0023, 0.25], ["Sn", "4e", 0, 0.6292, 0.25]]}}, "values": {"formation_energy_eV_per_atom": -0.432, "energy_above_hull_meV_per_atom": 67, "cohesive_energy_eV_per_atom": 3.06, "band_gap_eV": 0.0, "states_at_fermi_level_per_eV_per_atom": 0.33, "unenhanced_sommerfeld_coefficient_mJ_per_K2_per_mol_of_atoms": 0.77, "density_g_per_cm3": 5.2, "volume_Å3_per_atom": 21.88, "magnetic_order": "none", "formation_energy_with_spin_orbit_eV_per_atom": -0.424, "band_gap_with_spin_orbit_eV": 0.0, "states_at_fermi_level_with_spin_orbit_per_eV_per_atom": 0.33, "dimensions_of_bonding": 3, "is_polar": false, "nearest_neighbours_Å": {"Mg–Pt": 2.64, "Mg–Sn": 2.97}, "neighbours": {"Mg1": "2 Pt at 2.64 and 2.69 Å (63° apart), 2 Sn at 2.97 and 3.00 Å and 7 Mg at 3.20 to 3.33 Å", "Mg2": "2 Pt at 2.71 and 2.72 Å (61° apart), 3 Sn (1 at 3.04, 1 at 3.19 and 1 at 3.39 Å) and 7 Mg at 3.21 to 3.33 Å", "Pt": "8 Mg at 2.64 to 2.72 Å and 2 Pt at 2.77 Å", "Sn": "10 Mg at 2.97 to 3.39 Å"}, "lowest_mixture_of_other_formulas": [{"formula": "Mg2Pt", "space_group": "I4/mcm", "share_of_atoms": 0.5, "formation_energy_eV_per_atom": -0.739, "structure_is_from": "the Materials Project"}, {"formula": "Mg2Sn", "space_group": "Fm-3m", "share_of_atoms": 0.5, "formation_energy_eV_per_atom": -0.26, "structure_is_from": "the Materials Project"}], "energy_above_that_mixture_meV_per_atom": 67}, "notes_on_the_results": {"notes": ["The relaxed crystal is itself among the listed phases, one from Alexandria.", "No moments survive from a start with parallel spins."]}, "run_times": {"relaxation_and_ground_state": ["The learned potential PET-MAD, first guess at the structure, which DFT may not use (12 atoms): 13 s on 4 vCPUs (AMD EPYC).", "r²SCAN single point, 2 runs (12 atoms): 15 s (135 k-points, light settings) and 31 s (36 k-points, spin-polarised) on 4 vCPUs (AMD EPYC).", "r²SCAN single point, 2 runs (12 atoms): 11 s (384 k-points) and 11 s (135 k-points, spin-polarised, light settings) on 16 vCPUs (AMD EPYC).", "r²SCAN relaxation (12 atoms, 175 k-points, 10 steps): 26 s on 16 vCPUs (AMD EPYC).", "r²SCAN single point with band energies (12 atoms, 200 k-points, bands at 286 k-points): 17 s on 16 vCPUs (AMD EPYC).", "r²SCAN single point with density of states (12 atoms, 80 k-points, 640-point k-mesh for the density of states): 19 s on 16 vCPUs (AMD EPYC).", "r²SCAN+SOC single point with density of states (12 atoms, 80 k-points, 640-point k-mesh for the density of states): 40 s on 16 vCPUs (AMD EPYC).", "Together these used 37 vCPU-minutes."]}}